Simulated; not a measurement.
{"formula": "YbRu2Ge2", "space_group": "I4/mmm", "property": "plasma frequency and Fermi velocity", "method": {"name": "r²SCAN", "program": "The DFT code and BoltzTraP2 26.3.1", "known_error": "In our tests on 28 metals, its plasma frequencies missed the measured ones by 13% in the median and were mostly too high, most of all in the magnets Fe and FeSn, at 1.7 and 2.6 times the measured."}, "notes": ["BoltzTraP2 interpolated the bands from 7448 irreducible k-points. The sums over the Fermi surface are at 300 K, without spin–orbit coupling. The plasma frequency is Drude's, unscreened. All electrons are taken to have one mean free path λ, which isn't calculated. Correlations that make electrons heavier are left out.", "These are the figures of the magnetic order that is given, and can change much with that order.", "The remaining notes are on the crystal's structure and ground state.", "r²SCAN binds trivalent Yb too weakly, by about 0.6 eV for each Yb atom beyond its usual error, and divalent YbCl₂ by 0.4, in our tests against measurement. It also puts Yb's filled 4f levels too high, which narrows the gap of a compound of divalent Yb or closes it."], "caution": "The crystal's structure or ground state is in some doubt; see the notes after the results.", "structure": {"cell": {"a": 4.237, "c": 9.861}, "sites": [["Yb", "2a", 0, 0, 0], ["Ru", "4d", 0, 0.5, 0.25], ["Ge", "4e", 0, 0, 0.3685]], "relaxed_in": "r²SCAN", "starting_structure": "a calculated one from the Materials Project"}, "values": {"plasma_frequency_eV": 2.63, "rms_fermi_velocity_1e5_m_per_s": 1.95, "resistivity_times_mean_free_path_1e-16_ohm_m2": 18.3, "lowest_plasma_frequency_eV": 1.97, "highest_plasma_frequency_eV": 2.91, "resistivity_times_mean_free_path_along_best_axis_1e-16_ohm_m2": 15.9, "resistivity_times_mean_free_path_along_worst_axis_1e-16_ohm_m2": 26.3}, "ground_state": {"method": "r²SCAN", "program": "dft", "energy_above_hull_meV_per_atom": 0, "magnetic_order": "antiferromagnetic"}, "notes_on_the_results": {"notes": ["The plasma frequency is 2.91 eV in the ab plane and 1.97 along c, with a root mean square of 2.63. On their own k-mesh, these sums have 1.23 states per eV and atom at the Fermi level.", "The resistivity times λ is 15.9 × 10⁻¹⁶ Ω m² in the ab plane and 26.3 along c, with a harmonic mean of 18.3.", "The remaining notes are on the crystal's structure and ground state.", "DFT often gives a metal weak moments that the real one lacks, so this one's may not be real.", "Spin–orbit coupling takes the ground state's density of states at the Fermi level from 1.13 to 1.65 per eV per atom. So large a change may come from a sharp peak, and is then unreliable.", "Spin–orbit coupling takes the ground state's largest spin moment from 0.30 to 0.20 μB."]}, "run_times": {"this_property": ["r²SCAN single point with band energies, 27 runs (10 atoms, 576 k-points, spin-polarised): from 7.4 min (bands at 423 k-points) to 12 min (bands at 532 k-points) on 32 vCPUs (AMD EPYC), summing to 4.3 h.", "BoltzTraP2, band interpolation and Boltzmann transport, 4 runs (10 atoms, 22 bands): from 7 s (134 irreducible k-points) to 39 s (2,378 irreducible k-points) on 4 vCPUs (AMD EPYC), summing to 65 s.", "BoltzTraP2, band interpolation and Boltzmann transport (10 atoms, 22 bands, 7,448 irreducible k-points): 2.1 min on 32 vCPUs (AMD EPYC).", "Together these used 137 vCPU-hours."]}}